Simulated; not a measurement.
{"subject": "2H-WSe₂ with N on 1.56% of the Se sites (5.0×10²⁰ cm⁻³)", "series": ["Dopants on 1.56% of the Se sites of 2H-WSe₂ (5.0×10²⁰ cm⁻³)", "N on Se in 2H-WSe₂"], "host": {"name": "2H-WSe₂", "space_group": "P6_3/mmc", "conventional_vectors_ang": {"a": [3.3, 0.0, 0.0], "b": [-1.65, 2.858, 0.0], "c": [0.0, 0.0, 13.151]}, "about": "Its lattice was relaxed beforehand in our DFT code, with r²SCAN+rVV10. It's the bulk layered crystal, and not a monolayer. Where the cell has several layers, only one holds a dopant.", "conduction_edge_at": "0.54 of the way from Γ to K", "valence_edge_at": "Γ"}, "cell": {"about": "One neutral dopant in a periodic cell with the undoped lattice, so the dopants form an ordered array, all of them substitutional, with no pairs, clusters or compensating defects. It doesn't show whether so much can be dissolved, or how much of it would be active in a real sample. In particular, one neutral dopant can't form a negative DX centre by taking another's electron.", "formula": "W32Se63N", "nearest_dopants_apart_ang": 13.2, "vectors_ang": [[0.0, 0.0, 13.151], [13.2, 0.0, 0.0], [6.6, 11.432, 0.0]]}, "structure": {"method": "r²SCAN+rVV10 in VASP 6.6.1 (our patched build), on a k-mesh of 3×3×3, through Γ, with our own optimiser. PBEsol first relaxed 6 starts with no symmetry in a cell of 72 atoms: the dopant on its site, with its neighbours moved out or in, with a bond broken in either of two ways, and shaken. r²SCAN+rVV10 then relaxed the lowest few there, each with the symmetry that it nearly had, and the best once more with no symmetry and a bond stretched. The lowest, and up to three others that might be lower at this concentration, were then relaxed in this cell. A form with less symmetry is taken only if it's lower by about 0.03 eV. In r²SCAN+rVV10, a dopant whose valence differs from the replaced atom's began with a moment, and unless one is given lost it, or was lower without it. A hybrid's own relaxation, which wasn't run, might trap a carrier that this leaves free.", "site": "Se site, beside 3 W", "point_group": "3m", "keeps_the_site's_symmetry": true, "dopant's_move_ang": 0.74, "bonds_ang": ["W 2.011", "W 2.011", "W 2.011"], "moment_bohr_magnetons": 0.73, "the_replaced_atom's_bonds_ang": ["W 2.533", "W 2.533", "W 2.533"], "atoms_near_the_dopant_ang": ["N 0.000 0.000 0.000", "W -1.530 -0.883 0.961", "W 0.000 1.766 0.961", "W 1.530 -0.883 0.961", "Se 0.000 0.000 2.814", "Se 3.229 -0.005 -0.734", "Se -3.229 -0.005 -0.734", "Se 1.610 2.799 -0.734", "Se -1.619 -2.794 -0.734", "Se 1.619 -2.794 -0.734", "Se -1.610 2.799 -0.734", "W 3.296 1.903 0.918", "W 0.000 -3.806 0.918", "W -3.296 1.903 0.918", "Se 1.640 2.857 2.579", "Se -1.654 -2.848 2.579", "Se 3.294 -0.008 2.579", "Se 1.654 -2.848 2.579", "Se -3.294 -0.008 2.579", "Se -1.640 2.857 2.579"]}, "lattice_strain": {"method": "r²SCAN+rVV10 in VASP 6.6.1 (our patched build): the doped cell's stress, less the undoped cell's and corrected for the plane waves' cutoff and the forces left on its atoms, over the host's stiffness. This is the strain that would free the cell, to first order, averaged over the dopant's orientations. It includes the free carriers' own effect. The bands below are at the undoped lattice, and the gap's further change is the undoped host's under this strain, in r²SCAN+rVV10.", "known_error": "Against measured lattices, for 17 dopants in Si, Ge, diamond, GaAs, GaSb and two oxides, the median error in the strain over the dopants' density was 0.25 Å³, or 9%, with every sign right, which passed our check. In those oxides, Nb's in SrTiO₃ was 1% too large, and Sn's in In₂O₃ 37% too small. It has no layered host.", "mean_linear_strain_percent": -0.14, "by_axis_percent": {"across c": -0.149, "along c": -0.122}, "linear_strain_over_the_dopants'_density_ang3": -2.78, "gap's_further_change_eV": -0.004}, "bands": {"method": "Each method is a self-consistent run in VASP 6.6.1 (our patched build) on the structure above, with a Gaussian smearing of 0.08 eV and no spin–orbit coupling. Our own script unfolds its orbitals by projecting them on the host's Bloch states. A doped cell's band edge is where most of the weight of the host's edge state has gone, so the dopant's own states may lie in the gap beyond it. Where the dopant splits degenerate states, an edge or valley is the mean of those that fold onto one k-point of the cell. Changes are from the same cell with no dopant, and an edge's own shift is against the mean potential at the cores of the host's atoms beyond the dopant's neighbours. A share on an atom is that of the weight within all the atoms' spheres. Carriers count as free where over half of their orbital (or 35%, if that gives a whole number of them) lies on the host's few states nearest the edge, or nearly all on its nearest dozen, and the edge itself holds some. Two filled orbitals that share one such state evenly count as one. The plane waves reach 430 eV, with the PAW files N_GW, Se_GW and W_sv. Levels are from the doped cell's valence edge, and their ranges are over the k-points that were run. The dopant's own are the states with over a quarter of their weight on it, within the energies that were looked at. For these levels, an edge that isn't well defined is taken as the undoped cell's, aligned by the potential at the cores, or, in a cell with no free carriers or partly filled band, as its lowest empty level, if that is higher.", "known_error": "Which of a dopant's carriers are bound, and its own levels, weren't checked against measurements, and one dopant in a cell can't be a mixture of charge states. Mo on 6.25% of In₂O₃'s In sites has no free electrons here in HSE06, though measured Mo-doped films have 2 to 5×10²⁰ cm⁻³. In our tests on F in ZnO and Al in Si, a cutoff of 620 eV with finer grids moved the meta-GGAs' change of gap, Fermi level and mass by at most 1%. For Al in 54 atoms of Si, a finer k-mesh moved HSE06's by 3%, 1% and under 1%. The array's shape matters. For 147 dopants in two shapes of cell, scaled to one concentration, r²SCAN's change of gap differed by a median of 0.012 eV (28% of it), and for one in ten by over 0.04 eV, or more than its own size.", "r²SCAN, a meta-GGA": {"k_mesh": "3×3×3, through Γ", "spin": "It was started with a moment, and the array's moments are all parallel. An edge's level is the two spins' mean.", "outcome": "The dopant mixes so strongly with the host's valence band that its holes are neither clearly free nor clearly bound, so they are given no number, Fermi level or mass.", "moment_bohr_magnetons": {"cell": 0.74, "in_the_dopant's_sphere": 0.12, "in_its_neighbours'": 0.05}, "undoped_gap_eV": 1.136, "conduction_edge": {"shift_eV": 0.055, "weight_kept_percent": 94, "on_the_dopant_percent": 0.3, "split_in_the_minority_spin_between": [{"shift_eV": 0.041, "weight_percent": 79}, {"shift_eV": 0.16, "weight_percent": 13}], "minority_spin_over_majority_eV": 0.012}, "valence_edge": {"note": "It isn't well defined, since the dopant spreads its weight over levels that lie well apart.", "split_in_the_minority_spin_between": [{"shift_eV": -0.451, "weight_percent": 25}, {"shift_eV": 0.223, "weight_percent": 72}]}, "next_valleys": [{"band": "conduction", "at": "0.25 of the way from K to H", "from_the_edge_when_undoped_eV": 0.255, "change_eV": -0.086}, {"band": "valence", "at": "K", "from_the_edge_when_undoped_eV": 0.224, "change_eV": null}], "impurity_bands_in_the_gap": [{"spin": "minority", "mean_eV": 0.12, "range_eV": [0.07, 0.22], "filled_percent": 13, "on_the_dopant_percent": 12, "on_its_neighbours_percent": 14, "can_hold_electrons": 1}], "energies_looked_at_eV": [-1.1, 2.6]}, "TASK, a meta-GGA made for band gaps": {"k_mesh": "3×3×3, through Γ", "spin": "It was started with a moment, and the array's moments are all parallel. An edge's level is the two spins' mean.", "outcome": "The dopant mixes so strongly with the host's valence band that its holes are neither clearly free nor clearly bound, so they are given no number, Fermi level or mass.", "moment_bohr_magnetons": {"cell": 0.79, "in_the_dopant's_sphere": 0.13, "in_its_neighbours'": 0.05}, "undoped_gap_eV": 1.395, "conduction_edge": {"shift_eV": 0.052, "weight_kept_percent": 94, "on_the_dopant_percent": 0.1, "split_in_the_minority_spin_between": [{"shift_eV": 0.037, "weight_percent": 74}, {"shift_eV": 0.147, "weight_percent": 20}], "minority_spin_over_majority_eV": 0.015}, "valence_edge": {"note": "It isn't well defined, since the dopant spreads its weight over levels that lie well apart.", "split_in_the_minority_spin_between": [{"shift_eV": -0.45, "weight_percent": 26}, {"shift_eV": 0.25, "weight_percent": 71}]}, "next_valleys": [{"band": "conduction", "at": "0.25 of the way from K to H", "from_the_edge_when_undoped_eV": 0.097, "change_eV": -0.082}, {"band": "valence", "at": "K", "from_the_edge_when_undoped_eV": 0.222, "change_eV": null}], "impurity_bands_in_the_gap": [{"spin": "minority", "mean_eV": 0.14, "range_eV": [0.09, 0.25], "filled_percent": 10, "on_the_dopant_percent": 12, "on_its_neighbours_percent": 15, "can_hold_electrons": 1}], "energies_looked_at_eV": [-1.1, 2.7]}, "LAK, a meta-GGA made for gaps and bonding": {"k_mesh": "3×3×3, through Γ", "spin": "It was started with a moment, and the array's moments are all parallel. An edge's level is the two spins' mean.", "outcome": "The dopant mixes so strongly with the host's valence band that its holes are neither clearly free nor clearly bound, so they are given no number, Fermi level or mass.", "moment_bohr_magnetons": {"cell": 0.88, "in_the_dopant's_sphere": 0.14, "in_its_neighbours'": 0.05}, "undoped_gap_eV": 1.201, "conduction_edge": {"shift_eV": 0.053, "weight_kept_percent": 94, "on_the_dopant_percent": 0.3, "split_in_the_minority_spin_between": [{"shift_eV": 0.044, "weight_percent": 80}, {"shift_eV": 0.163, "weight_percent": 13}], "minority_spin_over_majority_eV": 0.02}, "valence_edge": {"note": "It isn't well defined, since the dopant spreads its weight over levels that lie well apart.", "split_in_the_minority_spin_between": [{"shift_eV": -0.464, "weight_percent": 25}, {"shift_eV": 0.255, "weight_percent": 72}]}, "gap_between_the_cell's_filled_and_empty_bands_at_the_k_points_run_eV": 0.001, "next_valleys": [{"band": "conduction", "at": "0.25 of the way from K to H", "from_the_edge_when_undoped_eV": 0.263, "change_eV": -0.084}, {"band": "valence", "at": "K", "from_the_edge_when_undoped_eV": 0.222, "change_eV": null}], "impurity_bands_in_the_gap": [{"spin": "minority", "mean_eV": 0.15, "range_eV": [0.09, 0.25], "filled_percent": 6, "on_the_dopant_percent": 12, "on_its_neighbours_percent": 14, "can_hold_electrons": 1}], "energies_looked_at_eV": [-1.1, 2.6]}, "no_result": {"HSE06": "It wasn't run in this cell."}}, "run_times": ["PBEsol relaxation of a doped cell in VASP, 6 runs (72 atoms): 367 to 1,323 s each on 16 vCPUs (AMD EPYC).", "r²SCAN+rVV10 relaxation of a doped cell in VASP, 3 runs (72 to 96 atoms): 1,702 to 6,281 s each on 32 vCPUs (AMD EPYC, Intel Xeon).", "r²SCAN bands of the doped cell in VASP (96 atoms): 3,543 s on 32 vCPUs (AMD EPYC).", "r²SCAN bands of the undoped cell in VASP (96 atoms): 1,165 s on 32 vCPUs (AMD EPYC).", "TASK bands of the doped cell in VASP (96 atoms): 3,231 s on 32 vCPUs (AMD EPYC).", "TASK bands of the undoped cell in VASP (96 atoms): 2,440 s on 32 vCPUs (Intel Xeon).", "LAK bands of the doped cell in VASP (96 atoms): 2,458 s on 32 vCPUs (AMD EPYC).", "LAK bands of the undoped cell in VASP (96 atoms): 1,322 s on 32 vCPUs (AMD EPYC).", "r²SCAN+rVV10 stress of the doped cell in VASP (96 atoms): 4,748 s on 32 vCPUs (AMD EPYC).", "r²SCAN+rVV10 stress of the undoped cell in VASP (96 atoms): 1,658 s on 32 vCPUs (AMD EPYC)."]}